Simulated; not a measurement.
{"formula": "SrV4O9", "space_group": "P4/n", "property": "orbital make-up of the electronic states", "method": {"name": "r²SCAN+U (U = 1 eV on V), with Löwdin's projections of the states", "program": "our DFT code", "known_error": "In our tests on eleven compounds of Cr to Ni, VASP's U, which acts on other orbitals than our DFT code's, gave the d states 1 to 9 points more of the valence edge, in one made the lowest empty state another band's, and moved the d states' centre up by up to 0.4 eV and the anion's p down by up to 0.6 in the five where those were compared, while another choice of orbitals often changes a share by 10 to 60% of itself."}, "notes": ["Our DFT code projects the states on free atoms' orbitals, made orthogonal by Löwdin's method, and our own script averages over energy, so counts and shares are approximate.", "A shell's centre is the mean energy of the middle 80% of its filled states, over all its element's atoms, and its marks are the means around their 10% and 90% points. Its count includes its share of the bonds, so a formally empty shell has one too.", "What a shell has below the lowest energy that is counted, as in the 2s bands of N, O and F, is left out, so its count can be short.", "Energies are from the valence-band top, and states are counted down to −12 eV. A shell may have gaps between its marks, so its centre is a mean and needn't be a level. Weight in a distant band can pull a mark far out, and the centre too.", "The U lowers the filled states of the shell that it acts on and raises the empty ones, so these figures depend on its size.", "The shares of the highest filled and the lowest empty state are means over any states that are degenerate with them. Those within 0.3 eV can differ, since a flatter band nearby can outweigh that state.", "The rest of the states lies in shells that aren't named, such as most elements' outer s, or in no orbital, as between the atoms. Most metals' empty p shells aren't projected on, so their neighbours' counts and shares take in part of that weight.", "The empty d shell of Sr is projected on for the shares, and not for the counts.", "The d shell of Sr is wide enough to take in part of the neighbours' states, so its weight in the filled states can be too high.", "The remaining notes are on the crystal's structure and ground state.", "r²SCAN+U can choose the wrong magnetic order, or give one to a crystal that really has none.", "A U can give moments to a compound with one d electron that really has none, as it does the metal SrVO₃, and VO₂, whose ions really pair."], "caution": "The crystal's structure or ground state is in some doubt; see the notes after the results.", "structure": {"origin_choice": 2, "cell": {"a": 8.353, "c": 5.32}, "sites": [["Sr", "2c", 0.25, 0.25, 0.3542], ["V", "8g", 0.0374, 0.6588, 0.1208], ["O", "2a", 0.25, 0.75, 0], ["O", "8g", 0.0069, 0.6736, 0.4181], ["O", "8g", 0.042, 0.1426, 0.031]], "relaxed_in": "r²SCAN+U (U = 1 eV on V)", "starting_structure": "a measured one from the Crystallography Open Database"}, "values": {"filled_shells": {"V 3d": {"electrons_per_atom": 3.0, "centre_eV": -3.37, "lower_mark_eV": -5.6, "upper_mark_eV": -0.1}, "O 2p": {"electrons_per_atom": 4.9, "centre_eV": -3.89, "lower_mark_eV": -5.6, "upper_mark_eV": -2.5}}, "shares_within_0.3_eV_of_the_valence_band_top_percent": {"V 3d": 80, "O 2p": 18, "the rest": 2}, "shares_within_0.3_eV_of_the_conduction_band_bottom_percent": {"V 3d": 73, "O 2p": 21, "Sr 4d": 2, "the rest": 4}, "shares_of_the_highest_filled_state_percent": {"V 3d": 82, "O 2p": 16, "the rest": 2}, "shares_of_the_lowest_empty_state_percent": {"V 3d": 74, "O 2p": 21, "Sr 4d": 2, "the rest": 3}}, "ground_state": {"method": "r²SCAN+U", "program": "our DFT code", "energy_above_hull_meV_per_atom": 17, "magnetic_order": "antiferromagnetic"}, "notes_on_the_results": {"notes": ["The remaining notes are on the crystal's structure and ground state.", "The electrons with a U may settle in several states, and this is the lowest that a search found in this cell."]}, "run_times": {"this_property": ["Our DFT code, r²SCAN+U single point with density of states, 2 runs (28 atoms, 45 k-points, 539-point k-mesh for the density of states, spin-polarised): 74 s to 2.2 min each on 16 vCPUs (AMD EPYC).", "Of these, the runs added for the analysis of the shells used 36 vCPU-minutes.", "Of these, the runs added for the analysis of the band edges used 20 vCPU-minutes."]}}